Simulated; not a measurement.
{"formula": "Tl2H2Te", "space_group": "R-3m", "property": "Bader charges", "method": {"name": "r²SCAN+rVV10, with Bader's analysis of the density", "program": "our DFT code", "known_error": "In our tests on over 100 crystals, our DFT code's and VASP's mean charges of an element differed by 0.01 e in the median, and by about 0.3 e at most, in perchlorates, where our DFT code's match a calculation with all the electrons."}, "notes": ["A Bader charge is not an oxidation state: in a salt it's usually smaller, and in an alloy it also counts how the atoms share the space.", "Our own script averages the atoms' charges, and gives any maximum of the density on a bond between two like atoms of a non-metal or metalloid to those atoms.", "The values leave out spin–orbit coupling.", "The remaining notes are on the crystal's structure and ground state.", "With spin–orbit coupling a gap in r²SCAN+rVV10 is usually too narrow, so it needn't be nearer the real one than the gap without."], "caution": "The crystal's structure or ground state is in some doubt; see the notes after the results.", "structure": {"cell": {"a": 4.964, "c": 16.923}, "sites": [["Tl", "6c", 0, 0, 0.2384], ["H", "6c", 0, 0, 0.4778], ["Te", "3a", 0, 0, 0]], "relaxed_in": "r²SCAN+rVV10", "starting_structure": "a calculated one from the Alexandria database"}, "values": {"mean_charges_e": {"Tl": 0.42, "H": -0.02, "Te": -0.79}, "mean_basin_volumes_Å3": {"Tl": 31.6, "H": 7.2, "Te": 42.8}}, "ground_state": {"method": "r²SCAN+rVV10", "program": "our DFT code", "energy_above_hull_meV_per_atom": 50, "magnetic_order": "none"}, "notes_on_the_results": {"notes": ["The remaining notes are on the crystal's structure and ground state.", "The crystal's relaxation began in space group C2/m with 5 atoms in the primitive cell, and ended within 0.03 Å of the higher symmetry of space group R-3m.", "In r²SCAN+rVV10, a gap as narrow as this crystal's is often half the real one, or less."]}, "run_times": {"this_property": ["Our DFT code, r²SCAN+rVV10 single point with Bader charges (5 atoms, 320 k-points): 17 s on 4 vCPUs (AMD EPYC)."]}}